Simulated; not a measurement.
{"formula": "Pd2PuO6", "space_group": "P-31m", "property": "effective masses", "method": {"name": "r²SCAN without spin–orbit coupling or phonons, as the bare bands' conductivity masses, averaged over each edge's carriers at 300 K", "program": "The DFT code and BoltzTraP2 26.3.1"}, "notes": ["A carrier's mass is the harmonic mean over directions.", "The distance to the next band is the least at one k-point, among the states within 0.1 eV of the edge.", "The moments are held in their order, which a real crystal may have lost at 300 K. Another order, even of nearly the same energy, can halve or double a heavy mass.", "Values are capped at 50 mₑ. A heavier mass is only rough, and the interpolation's noise can make it far too light.", "In reality an actinide's 5f bands are much changed by spin–orbit coupling and by correlation, which are left out, so the figures for any edge that is made of them are only a rough guide.", "The remaining notes are on the crystal's structure and ground state.", "A partly filled 5f shell has several states in r²SCAN, and a calculation can end in one that is up to 0.1 eV per atom above the lowest, with another gap and another ranking of the magnetic orders.", "r²SCAN puts the filled 5f levels of plutonium too high and the empty ones too low, so the real gap may be much wider than r²SCAN's, as it was by 1.5 to 2 eV in our tests of three dioxides.", "r²SCAN can choose the wrong magnetic order, or give one to a crystal that really has none."], "caution": "Some of these results are doubtful; see the notes after them.", "structure": {"cell": {"a": 5.14, "c": 4.8}, "sites": [["Pd", "2c", "1/3", "2/3", 0], ["Pu", "1b", 0, 0, 0.5], ["O", "6k", 0.3511, 0, 0.2275]], "relaxed_in": "r²SCAN", "starting_structure": "a calculated one from the Alexandria database"}, "values": {"electron_mass_mₑ": 11, "electron_masses_by_direction_mₑ": {"in the ab plane": 8.3, "along c": 29}, "electron_density_of_states_mass_mₑ": 11, "effective_density_of_conduction_states_at_300_K_per_cm3": 9.4e+20, "distance_to_the_next_conduction_band_of_its_spin_eV": 0.24, "hole_mass_mₑ": 8.5, "hole_masses_by_direction_mₑ": {"in the ab plane": 5.8, "along c": "over 50"}, "hole_density_of_states_mass_mₑ": 7.1, "effective_density_of_valence_states_at_300_K_per_cm3": 4.7e+20, "distance_to_the_next_valence_band_of_its_spin_eV": 0.32}, "ground_state": {"method": "r²SCAN", "program": "dft", "energy_above_hull_meV_per_atom": 15, "magnetic_order": "antiferromagnetic"}, "notes_on_the_results": {"notes": ["Holes: 5.78 mₑ in the ab plane and 110 along c, with a harmonic mean of 8.45. Their density-of-states mass, with all bands and valleys, is 7.07 mₑ. At the edge's own wavevector, the next band of its spin lies 0.40 eV lower. Among the states within 0.1 eV of the edge, that vertical distance falls to about 0.32 eV.", "The gap of these bands, 0.98 eV, is well under HSE06's, 2.77, so their edges may be other states than the real ones, or have other shapes.", "The magnetic cell is twice as large as the crystal's primitive cell. That folds the bands, so the next band can be the same one, brought from another wavevector.", "The remaining notes are on the crystal's structure and ground state.", "The ground state's moments on plutonium are the spins alone, without the orbital moments that spin–orbit coupling brings. The real moments on plutonium, and their order, may be quite different, or they may vanish."], "on_the_method": {"known_error": "We have no test on magnets or on bands as narrow as its electrons' and holes', whose masses depend strongly on the functional, and whose real carriers often hop as small polarons."}}, "run_times": {"this_property": ["r²SCAN single point with band energies, 4 runs (18 atoms, 256 k-points, spin-polarised): from 35 s (bands at 47 k-points) to 68 s (bands at 320 k-points) on 16 vCPUs, summing to 3.1 min.", "BoltzTraP2, band interpolation and Boltzmann transport (18 atoms, 14 bands, 47 irreducible k-points): 10 s on 4 vCPUs (AMD EPYC).", "Together these used 51 vCPU-minutes."]}}